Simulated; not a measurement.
{"formula": "AsSO5", "space_group": "P-1", "property": "band gap under pressure", "method": {"name": "r²SCAN, from cells of slightly less and more volume with the shape and atoms relaxed, at 0 K", "program": "dft", "known_error": "In our tests of r²SCAN on nine mostly stiff crystals without moments, the gap's dE/d ln V was on average 1.0 eV from the measured one and its dE/dP 7 meV per GPa, though a soft crystal's error per GPa can be many times that."}, "notes": ["The remaining notes are on the crystal's structure and ground state.", "The gap in r²SCAN is typically 20 to 30% too narrow, by our tests."], "caution": "Some of these results are doubtful; see the notes after them.", "structure": {"cell": {"a": 5.069, "b": 5.497, "c": 6.893, "alpha": 107.24, "beta": 105.12, "gamma": 99.22}, "sites": [["As", "1a", 0, 0, 0], ["As", "1b", 0, 0, 0.5], ["S", "2i", 0.342, 0.665, 0.2579], ["O", "2i", 0.0966, 0.942, 0.7317], ["O", "2i", 0.1154, 0.6791, 0.3611], ["O", "2i", 0.3164, 0.389, 0.1416], ["O", "2i", 0.3223, 0.8189, 0.1153], ["O", "2i", 0.3799, 0.227, 0.5622]], "relaxed_in": "r²SCAN", "starting_structure": "a calculated one from the Alexandria database"}, "values": {"gap_slope_with_pressure_meV_per_GPa": null, "gap_slope_with_log_volume_eV": null, "least_direct_gap_slope_with_log_volume_eV": null, "hydrostatic_bulk_modulus_GPa": null}, "ground_state": {"method": "r²SCAN", "program": "dft", "energy_above_hull_meV_per_atom": 99, "band_gap_eV": 2.18, "magnetic_order": "none"}, "notes_on_the_results": {"notes": ["Under pressure the structure rearranges, with atoms moving by up to 0.15 Å, so the numbers that follow may be far off, and don't count as results. With 2% less and more volume (steps of 0.02 in ln V), and the shape and atoms relaxed, the pressure changes by +0.92 and −1.07 GPa, which is a bulk modulus of 49.7 GPa. Each 1% of volume changes a by 0.40%, b by 0.55% and c by 0.12%, and the angles too. The r²SCAN gap changes by +64 meV when squeezed and by −41 meV when stretched. Those make no single slope. The squeezed side alone gives a dE/d ln V of −3.21 eV and the stretched side −2.07, and neither counts as a result. The least direct gap changes by +64 meV when squeezed and by −41 meV when stretched. Those make no single slope. The squeezed side alone gives a dE/d ln V of −3.21 eV and the stretched side −2.07, and neither counts as a result."]}, "run_times": {"this_property": ["r²SCAN relaxation in a fixed cell, 11 runs (14 atoms, 240 k-points): from 22 s (6 steps) to 32 s (7 steps) on 16 vCPUs (AMD EPYC), summing to 4.9 min.", "r²SCAN single point with band energies, 3 runs (14 atoms, bands at 106 k-points): from 7 s to 8 s (both of those: 60 k-points) on 16 vCPUs (AMD EPYC), summing to 23 s.", "Together these used 85 vCPU-minutes."]}}